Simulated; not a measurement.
{"formula": "La2RhZn3Ga4", "space_group": "P-4m2", "property": "electric field gradients and quadrupole couplings", "method": {"name": "r²SCAN", "program": "dft", "known_error": "In our tests on 74 crystals, 83 quadrupole couplings of various elements lay typically 10% from the measured ones, and within 25% four times in five, though small ones can be far off."}, "notes": ["The gradients are for atoms at rest. Vzz is the tensor's principal value of largest size. A coupling is the size of eQVzz/h, for the isotope's tabulated quadrupole moment Q (Stone, IAEA, INDC(NDS)-0833, 2021). A site's number counts its element's sites in the structure's order."], "caution": "Some of these results are doubtful; see the notes after them.", "values": {"sites": {"La": {"Vzz_1e21_V_per_m2": -3.29, "asymmetry": 0.71, "isotope": "139La", "quadrupole_coupling_size_MHz": 16.4, "highest_NQR_line_MHz": 3.32}, "Rh": {"Vzz_1e21_V_per_m2": -2.3, "asymmetry": 0.0}, "Zn1": {"Vzz_1e21_V_per_m2": -0.43, "asymmetry": 0.0, "isotope": "67Zn", "quadrupole_coupling_size_MHz": 1.26, "highest_NQR_line_MHz": 0.379}, "Zn2": {"Vzz_1e21_V_per_m2": -0.56, "asymmetry": 0.79, "isotope": "67Zn", "quadrupole_coupling_size_MHz": 1.65, "highest_NQR_line_MHz": 0.452}, "Ga1": {"Vzz_1e21_V_per_m2": -7.44, "asymmetry": 0.0, "Vzz_axis": "along c", "isotope": "69Ga", "quadrupole_coupling_size_MHz": 30.8, "highest_NQR_line_MHz": 15.4}, "Ga2": {"Vzz_1e21_V_per_m2": -6.61, "asymmetry": 0.0, "Vzz_axis": "along c", "isotope": "69Ga", "quadrupole_coupling_size_MHz": 27.3, "highest_NQR_line_MHz": 13.7}, "Ga3": {"Vzz_1e21_V_per_m2": -3.33, "asymmetry": 0.11, "Vzz_axis": "at right angles to c", "isotope": "69Ga", "quadrupole_coupling_size_MHz": 13.8, "highest_NQR_line_MHz": 6.9}}}, "structure": {"cell": {"a": 4.308, "c": 10.416}, "sites": [["La", "2g", 0, 0.5, 0.2458], ["Rh", "1a", 0, 0, 0], ["Zn", "1b", 0.5, 0.5, 0], ["Zn", "2g", 0, 0.5, 0.6347], ["Ga", "1c", 0.5, 0.5, 0.5], ["Ga", "1d", 0, 0, 0.5], ["Ga", "2g", 0, 0.5, 0.8755]], "relaxed_in": "r²SCAN", "starting_structure": "a calculated one from the Alexandria database"}, "ground_state": {"method": "r²SCAN", "program": "dft", "energy_above_hull_meV_per_atom": 61, "magnetic_order": "none"}, "notes_on_the_results": {"notes": ["By Löwdin's projections, Ga1's p orbital along the axis of Vzz holds 1.04 electrons, and the two across it 0.79 each on average; Ga2's p orbital along the axis of Vzz holds 1.02 electrons, and the two across it 0.80 each on average; Ga3's p orbital along the axis of Vzz holds 0.85 electrons, and the two across it 0.93 each on average. These counts move charge from anions to cations, so they compare only between sites with like neighbours, and to about 0.03 electron. In our tests such counts followed large changes of a gradient, but not always those of about 10%.", "At La, Rh, Zn1 and Zn2, a coarser mesh of k-points may change the gradient by up to a quarter, or by 0.04 × 10²¹ V/m² where it is small."]}, "run_times": {"this_property": ["r²SCAN single point with electric field gradients (10 atoms, 2,000 k-points): 32 s on 16 vCPUs (AMD EPYC).", "r²SCAN single point with electric field gradients (10 atoms, 968 k-points): 47 s on 4 vCPUs (AMD EPYC).", "r²SCAN single point (10 atoms, 432 k-points): 36 s on 4 vCPUs (AMD EPYC).", "Together these used 14 vCPU-minutes."]}}